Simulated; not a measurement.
{"formula": "Y2ZnRhO6", "space_group": "P2_1/c", "property": "band gap and magnetic moments under pressure", "method": {"name": "r²SCAN, from cells of slightly less and more volume with the shape and atoms relaxed, at 0 K", "program": "dft", "known_error": "In our tests of r²SCAN on nine mostly stiff crystals without moments, the gap's dE/d ln V was on average 1.0 eV from the measured one and its dE/dP 7 meV per GPa, though a soft crystal's error per GPa can be many times that, and those tests say nothing of a magnet's slopes."}, "notes": ["The remaining notes are on the crystal's structure and ground state.", "r²SCAN can choose the wrong magnetic order, or give one to a crystal that really has none."], "caution": "Some of these results are doubtful; see the notes after them.", "structure": {"cell": {"a": 5.297, "b": 5.68, "c": 9.204, "beta": 124.44}, "sites": [["Y", "4e", 0.2215, 0.0775, 0.747], ["Zn", "2a", 0, 0, 0], ["Rh", "2d", 0.5, 0, 0.5], ["O", "4e", 0.1266, 0.1917, 0.44], ["O", "4e", 0.2603, 0.7022, 0.4373], ["O", "4e", 0.3765, 0.0428, 0.2546]], "relaxed_in": "r²SCAN", "starting_structure": "a guess, made by putting other elements into another crystal's structure, and relaxing or resizing it with learned potentials"}, "values": {"gap_slope_with_pressure_meV_per_GPa": -5.1, "gap_slope_with_log_volume_eV": 0.92, "least_direct_gap_slope_with_log_volume_eV": 0.91, "log_moment_slope_with_log_volume": 0.47, "hydrostatic_bulk_modulus_GPa": 181}, "ground_state": {"method": "r²SCAN", "program": "dft", "energy_above_hull_meV_per_atom": 39, "band_gap_eV": 0.29, "magnetic_order": "antiferromagnetic"}, "notes_on_the_results": {"notes": ["With 1% less and more volume (steps of 0.01 in ln V), and the shape and atoms relaxed, in the same magnetic order, the pressure changes by +1.86 and −1.77 GPa, which is a bulk modulus of 181 GPa. Each 1% of volume changes a by 0.39%, b by 0.16% and c by 0.41%, and the angles too.", "The r²SCAN gap changes by −9 meV when squeezed and by +9 meV when stretched, so dE/d ln V is 0.92 eV and dE/dP is −5.1 meV per GPa.", "The gap stays direct, so the least direct gap has nearly the same slope.", "The integral of the spin density's size, which is 0.10 μB per atom, changes by −0.47% when squeezed and by +0.47% when stretched, so d ln m/d ln V is 0.47.", "A slope of under 1 eV in the volume is within the method's error, so even its sign is unsure.", "The remaining notes are on the crystal's structure and ground state.", "Without a U, the gap in r²SCAN of a compound with moments on an open d shell can be several times too narrow.", "The ground state leaves out spin–orbit coupling, which is strong on Rh, and can change or remove the moments, and with them the order and any gap."]}, "run_times": {"this_property": ["r²SCAN relaxation in a fixed cell, 9 runs (40 atoms, 96 k-points, spin-polarised): from 54 s (1 step) to 4.0 min (4 steps) on 16 vCPUs, summing to 17 min.", "r²SCAN single point with band energies, 3 runs (40 atoms, 96 k-points, bands at 118 k-points, spin-polarised): 63 s to 1.7 min each on 16 vCPUs, summing to 4.4 min.", "Together these used 5.8 vCPU-hours."]}}